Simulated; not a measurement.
{"formula": "NaRhF4", "space_group": "P2_1/c", "property": "relaxed structure and formation energy", "method": {"name": "r²SCAN", "program": "dft", "known_error": "On oxides and halides in our tests, it missed measured formation enthalpies by 0.07 eV per atom and volumes by 1% on average. Its competing phases and elements may have used any of our builds. Put on one zero, their energies agreed within 0.13 meV per atom in nine of ten, but about one magnetic run in fifty ended in another state."}, "notes": ["A learned potential took the relaxation's first steps, and DFT finished it. No distortion of lower symmetry was looked for, except any that an order of spins or orbitals brings, so the crystal may be unstable against one.", "The hull is built from a list of measured and predicted phases of these elements, in the same method. Most of those were relaxed by a learned potential and then loosely by DFT, which in a few left the potential's cell as it was.", "In our tests the cohesive energies of 22 transition metals missed by 0.4 eV per atom on average, and a compound carries its elements' errors in proportion.", "A label such as F1 counts that element's sites, in the structure's order.", "The formation energy is relative to bcc Na, fcc Rh and F₂ molecules.", "In our tests on compounds of Rh, Ir, Pd, Pt or Au with oxygen or a halogen, the gap in r²SCAN was typically 30 to 50% narrower than HSE06's, which may itself be too wide."], "structure": {"cell": {"a": 5.678, "b": 4.966, "c": 5.255, "beta": 97.45}, "sites": [["Na", "2a", 0, 0, 0], ["Rh", "2d", 0.5, 0, 0.5], ["F", "4e", 0.1833, 0.1393, 0.3772], ["F", "4e", 0.3776, 0.6728, 0.3008]], "relaxed_in": "r²SCAN", "before_relaxation": {"source": "a calculated one from the Open Quantum Materials Database", "space_group": "P2_1/c", "cell": {"a": 5.501, "b": 4.885, "c": 5.201, "beta": 96.93}, "sites": [["Na", "2a", 0, 0, 0], ["Rh", "2d", 0.5, 0, 0.5], ["F", "4e", 0.1734, 0.1403, 0.3712], ["F", "4e", 0.3688, 0.6614, 0.3102]]}}, "values": {"formation_energy_eV_per_atom": -2.231, "energy_above_hull_meV_per_atom": 12, "cohesive_energy_eV_per_atom": 3.9, "band_gap_eV": 1.41, "gap_is_direct": false, "least_direct_gap_eV": 1.42, "density_g_per_cm3": 4.56, "volume_Å3_per_atom": 12.24, "magnetic_order": "none", "dimensions_of_bonding": 3, "is_polar": false, "nearest_neighbours_Å": {"Rh–F": 1.96, "Na–F": 2.21}, "neighbours": {"Na": "8 F (4 at 2.21 to 2.23, 2 at 2.65 and 2 at 2.98 Å) [2 more F at 3.43 Å]", "Rh": "6 F (2 at 1.96, 2 at 2.00 and 2 at 2.01 Å) [RhF₆ octahedron, angles 83 to 97°]", "F1": "1 Rh at 1.96 Å and 2 Na at 2.21 and 2.23 Å", "F2": "2 Rh at 2.00 and 2.01 Å (129° apart) and 2 Na at 2.65 and 2.98 Å"}, "shortest_distances_of_other_pairs_Å": {"Na–Rh": 3.61, "Na–Na": 3.62, "Rh–Rh": 3.62}, "lowest_mixture_of_other_formulas": [{"formula": "Na3RhF6", "space_group": "P2_1/c", "share_of_atoms": 0.556, "formation_energy_eV_per_atom": -2.582, "structure_is_by_analogy": true}, {"formula": "RhF3", "space_group": "R-3c", "share_of_atoms": 0.444, "formation_energy_eV_per_atom": -1.811, "structure_is_from": "the Materials Project"}], "energy_above_that_mixture_meV_per_atom": 9}, "notes_on_the_results": {"notes": ["Through its 8 F, Na shares edges with 4 Na and 4 Rh, and corners with 4 Rh. Through its 6 F, Rh shares edges with 4 Na, and corners with 4 Na and 4 Rh (Rh–F–Rh 129°).", "The crystal lies 12 meV per atom above another structure of this formula, one built by analogy with a form of NaSbF₄, in space group P2_1/c too but with its atoms arranged differently. That structure has a formation energy of −2.243 eV per atom and 12.8 Å³ per atom, and is listed with 24 atoms in its primitive cell. On its own mesh of k-points, that structure's gap is 1.6 eV in r²SCAN.", "The relaxed crystal is itself among the listed phases, one from OQMD.", "No moments survive from a start with parallel spins.", "The band gap is indirect, from a point near k = (0.5, 0.12, −0.12) to Γ. The least direct gap lies at the zone-boundary point k = (0.5, 0, 0). Here k is in the reciprocal axes of the conventional cell."]}, "run_times": {"relaxation_and_ground_state": ["The learned potential PET-MAD, first guess at the structure, which DFT may not use (12 atoms): 17 s on 4 vCPUs (Intel Xeon).", "r²SCAN single point, 2 runs (12 atoms): 21 s (60 k-points, spin-polarised) and 21 s (250 k-points) on 4 vCPUs (Intel Xeon).", "r²SCAN relaxation (12 atoms, 60 k-points, 6 steps): 19 s on 4 vCPUs (Intel Xeon).", "r²SCAN single point with band energies (12 atoms, 60 k-points, bands at 134 k-points): 10 s on 16 vCPUs (Intel Xeon).", "r²SCAN single point with band energies (12 atoms, 60 k-points, bands at 35 k-points): 12 s on 4 vCPUs (Intel Xeon).", "Together these used 8.7 vCPU-minutes."]}}